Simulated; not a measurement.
{"formula": "MoNi3", "space_group": "Pmmn", "property": "lattice thermal conductivity", "of": {"temperature_K": 600}, "method": {"name": "the phonons' Boltzmann equation with three-phonon, four-phonon and isotope scattering but none by electrons, and wave-like tunnelling between branches, on forces from r²SCAN", "program": "The DFT code, phono3py 4.13 and FourPhonon 1.3, with our own scripts for the force constants", "known_error": "In our test on six metals, against the lattice's part in published calculations that have the electrons' scattering, three came within 15% and three were about 2 to 4 times too high, and four carbides and nitrides that we checked for their high values were 4 to 9 times too high."}, "notes": ["The conductivity is a mean over directions, for the perfect lattice as it is at 0 K, whether or not that survives to this temperature.", "The force constants were fitted to the forces in 140 randomly displaced supercells, without the long-range forces of Born charges, which need a gap.", "In r²SCAN the crystal has no gap, or one of under 0.1 eV. Heat that electrons carry, which is most of a good metal's, is left out, and so is their scattering of phonons. In our test, InAs, InSb and black phosphorus, whose calculated gaps are under 0.1 eV, came within 13% of their measured conductivities. Cu, TiC and θ-TaN came within 15% of the lattice's part in published calculations that have that scattering, but W was 4 times as high. Al was about 2 to 3.5 times as high as published even without it. TiN, HfN, TaC and NbC, which were checked for their high values, were 4 to 9 times as high as published lattice parts.", "The strongest bonds set the cubic forces' share, which says little of a loosely held atom.", "The carriers' medians are weighted by the heat that each mode carries, and that of the free path needn't be the product of the other two. These medians follow whichever modes still carry the heat, so more scattering can raise them.", "Branches are counted from the lowest at each wavevector.", "The phonons' mesh has 1,331 wavevectors, and a listed mode's share of the heat is that of all its equivalent wavevectors together. The modes nearest Γ also stand for the longer waves that the mesh misses, so their shares, and those of the lowest frequencies, depend on the mesh. The four-phonon rates are sampled at random, so the lifetime and share of a mode that is scattered mostly that way can be far off.", "Tunnelling between branches is in the conductivity, and is left out of the shares of the heat and of the medians. Tunnelling isn't calculated again for any figure in grains, with one isotope or without four-phonon scattering.", "The grains' walls are taken to scatter every phonon.", "The heat capacity and the diffusivity too are the vibrations' alone.", "The supercells' electrons are smeared by 0.2 eV, which weakens any anomaly that comes from the Fermi surface.", "Wavevectors q are in the reciprocal axes of the conventional cell."], "caution": "The crystal's structure or ground state is in some doubt; see the notes after the results.", "values": {"conductivity_W_per_m_K": 8.7, "conductivity_by_axis_W_per_m_K": {"a": 9.0, "b": 9.5, "c": 7.8}, "isotopically_pure_conductivity_W_per_m_K": 9.3, "conductivity_in_100_nm_grains_W_per_m_K": 7.5, "lattice_thermal_diffusivity_mm2_per_s": 2.5, "isochoric_heat_capacity_MJ_per_m3_K": 3.51, "heat_carriers": {"median_free_path_nm": 6.6, "median_speed_km_per_s": 2.6, "median_lifetime_ps": 3.2, "percent_of_heat_capacity_that_carries_half_the_heat": 7.1}, "frequency_below_which_heat_is_carried_cm-1": {"50%": 140, "90%": 219}, "percent_of_heat_by_frequency_cm-1": {"0 to 50": 13, "50 to 75": 11, "75 to 100": 8, "100 to 125": 10, "125 to 150": 12, "150 to 175": 11, "175 to 200": 14, "200 to 225": 13, "225 to 250": 6, "over 250": 2}, "percent_of_heat_by_branch": {"1": 13, "2": 14, "3": 21, "4": 7, "5": 4, "6": 3, "7 to 24": 38}, "modes_that_carry_the_most_heat": [{"branch": 3, "at": "q = (0, 0, 1/11)", "equivalent_wavevectors": 2, "frequency_cm-1": 45, "speed_km_per_s": 6.4, "lifetime_ps": 25, "percent_of_heat": 1.6}, {"branch": 3, "at": "q = (0, 1/11, 0)", "equivalent_wavevectors": 2, "frequency_cm-1": 41, "speed_km_per_s": 6.6, "lifetime_ps": 27, "percent_of_heat": 1.6}, {"branch": 3, "at": "q = (1/11, 1/11, 1/11)", "equivalent_wavevectors": 8, "frequency_cm-1": 70, "speed_km_per_s": 5.8, "lifetime_ps": 9.7, "percent_of_heat": 1.6}, {"branch": 3, "at": "q = (0, 1/11, 1/11)", "equivalent_wavevectors": 4, "frequency_cm-1": 59, "speed_km_per_s": 6.2, "lifetime_ps": 14, "percent_of_heat": 1.4}, {"branch": 3, "at": "q = (1/11, 1/11, 0)", "equivalent_wavevectors": 4, "frequency_cm-1": 57, "speed_km_per_s": 5.9, "lifetime_ps": 14, "percent_of_heat": 1.3}, {"branch": 3, "at": "q = (1/11, 0, 0)", "equivalent_wavevectors": 2, "frequency_cm-1": 48, "speed_km_per_s": 6.5, "lifetime_ps": 17, "percent_of_heat": 1.2}, {"branch": 3, "at": "q = (1/11, 0, 1/11)", "equivalent_wavevectors": 4, "frequency_cm-1": 60, "speed_km_per_s": 5.9, "lifetime_ps": 11, "percent_of_heat": 1.1}, {"branch": 2, "at": "q = (1/11, 1/11, 1/11)", "equivalent_wavevectors": 8, "frequency_cm-1": 42, "speed_km_per_s": 3.6, "lifetime_ps": 10, "percent_of_heat": 0.7}], "heat_capacity_weighted_anharmonic_linewidth_percent_of_frequency": 1.3, "cubic_forces_at_classical_thermal_displacements_percent_of_harmonic": 20, "four_phonon_percent_of_heat_carrying_phonons_scattering": 18, "tunnelling_percent_of_conductivity": 5}, "structure": {"origin_choice": 2, "cell": {"a": 4.198, "b": 4.972, "c": 4.422}, "sites": [["Mo", "2a", 0.25, 0.25, 0.1543], ["Ni", "2b", 0.25, 0.75, 0.1666], ["Ni", "4e", 0.25, -0.0014, 0.6596]], "relaxed_in": "r²SCAN", "starting_structure": "a measured one from the Crystallography Open Database"}, "ground_state": {"method": "r²SCAN", "program": "dft", "energy_above_hull_meV_per_atom": 0, "magnetic_order": "none"}, "notes_on_the_results": {"notes": ["The conductivity would be 28% higher without four-phonon scattering, and 4% lower in the relaxation-time approximation.", "Our own correction for the longest sound waves, which phono3py's mesh samples poorly, gives 6% of the conductivity.", "A separate calculation of its harmonic spectrum, by frozen waves, found no imaginary mode at its own wavevectors.", "The remaining notes are on the crystal's structure and ground state.", "Learned potentials relaxed some other structures of this formula and put them higher, and DFT didn't calculate them, so one may still be lower."]}, "run_times": {"this_property": ["Drawing of randomly displaced supercells: 1 s on 4 vCPUs (AMD EPYC).", "r²SCAN single point, 144 runs: from 15 s (24 atoms, 4×4×4 k-mesh) to 89 s (40 atoms, 112 k-points) on 16 vCPUs (AMD EPYC), summing to 77 min.", "phono3py and FourPhonon, phonon Boltzmann transport with three-phonon scattering and randomly sampled four-phonon processes, after a fit of force constants to given forces (8 atoms, 1,331 three-phonon q-points): 4.4 min on 16 vCPUs (Intel Xeon).", "Together these used 22 vCPU-hours."]}}